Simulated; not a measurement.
{"formula": "Y3Rh7As4", "space_group": "C2/m", "property": "electric field gradients and quadrupole couplings", "method": {"name": "r²SCAN", "program": "dft", "known_error": "In our tests on 74 crystals, 83 quadrupole couplings of various elements lay typically 10% from the measured ones, and within 25% four times in five, though small ones can be far off."}, "notes": ["The gradients are for atoms at rest. Vzz is the tensor's principal value of largest size. A coupling is the size of eQVzz/h, for the isotope's tabulated quadrupole moment Q (Stone, IAEA, INDC(NDS)-0833, 2021). A site's number counts its element's sites in the structure's order."], "caution": "Some of these results are doubtful; see the notes after them.", "structure": {"cell": {"a": 15.236, "b": 4.025, "c": 9.336, "beta": 124.69}, "sites": [["Y", "2a", 0, 0, 0], ["Y", "4i", 0.3319, 0, 0.3372], ["Rh", "2c", 0, 0, 0.5], ["Rh", "4i", 0.1668, 0, 0.4245], ["Rh", "4i", 0.3021, 0, 0.9586], ["Rh", "4i", 0.4914, 0, 0.7208], ["As", "4i", 0.1092, 0, 0.8295], ["As", "4i", 0.3333, 0, 0.7287]], "relaxed_in": "r²SCAN", "starting_structure": "a calculated one from the Alexandria database"}, "values": {"sites": {"Y1": {"Vzz_1e21_V_per_m2": -7.1, "asymmetry": 0.0}, "Y2": {"Vzz_1e21_V_per_m2": -0.88, "asymmetry": 0.7}, "Rh1": {"Vzz_1e21_V_per_m2": 5.53, "asymmetry": 0.94}, "Rh2": {"Vzz_1e21_V_per_m2": 3.68, "asymmetry": 0.03}, "Rh3": {"Vzz_1e21_V_per_m2": -2.5, "asymmetry": 0.19}, "Rh4": {"Vzz_1e21_V_per_m2": -4.9, "asymmetry": 0.51}, "As1": {"Vzz_1e21_V_per_m2": -2.17, "asymmetry": 0.39, "Vzz_axis": "at 54° to its shortest bond (to Rh)", "isotope": "75As", "quadrupole_coupling_size_MHz": 16.3, "highest_NQR_line_MHz": 8.36}, "As2": {"Vzz_1e21_V_per_m2": -4.46, "asymmetry": 0.39, "Vzz_axis": "towards a neighbouring Rh", "isotope": "75As", "quadrupole_coupling_size_MHz": 33.5, "highest_NQR_line_MHz": 17.2}}}, "ground_state": {"method": "r²SCAN", "program": "dft", "energy_above_hull_meV_per_atom": 0, "magnetic_order": "none"}, "notes_on_the_results": {"notes": ["By Löwdin's projections, As1's p orbital along the axis of Vzz holds 1.23 electrons, and the two across it 1.20 each on average; As2's p orbital along the axis of Vzz holds 1.22 electrons, and the two across it 1.19 each on average. These counts move charge from anions to cations, so they compare only between sites with like neighbours, and to about 0.03 electron. In our tests an imbalance of under 0.2 electron followed the gradient poorly.", "At Y1, Y2, Rh1, Rh2, Rh3 and Rh4, a coarser mesh of k-points may change the gradient by up to a quarter, or by 0.04 × 10²¹ V/m² where it is small.", "Where the asymmetry is near 1, Vzz's sign and axis say little."]}, "run_times": {"this_property": ["r²SCAN single point with electric field gradients, 2 runs (14 atoms): 19 s (384 k-points) and 38 s (882 k-points) on 16 vCPUs (AMD EPYC).", "r²SCAN single point (14 atoms, 384 k-points): 29 s on 16 vCPUs (AMD EPYC).", "Together these used 23 vCPU-minutes."]}}